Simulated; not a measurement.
{"formula": "La2ZnTe", "space_group": "Cmcm", "property": "plasma frequency and Fermi velocity", "method": {"name": "r²SCAN+rVV10", "program": "The DFT code and BoltzTraP2 26.3.1", "known_error": "In our tests on 28 metals, its plasma frequencies missed the measured ones by 13% in the median and were mostly too high, most of all in the magnets Fe and FeSn, at 1.7 and 2.6 times the measured."}, "notes": ["BoltzTraP2 interpolated the bands from 1395 irreducible k-points. The sums over the Fermi surface are at 300 K, without spin–orbit coupling. The plasma frequency is Drude's, unscreened. All electrons are taken to have one mean free path λ, which isn't calculated. Correlations that make electrons heavier are left out.", "These are the figures of the magnetic order that is given, and can change much with that order.", "The remaining notes are on the crystal's structure and ground state.", "r²SCAN+rVV10 can give a metal moments that are too large, or that the real one lacks, and can choose the wrong order."], "values": {"plasma_frequency_eV": 1.98, "rms_fermi_velocity_1e5_m_per_s": 2.76, "resistivity_times_mean_free_path_1e-16_ohm_m2": 38.0, "lowest_plasma_frequency_eV": 0.56, "highest_plasma_frequency_eV": 2.71, "resistivity_times_mean_free_path_along_best_axis_1e-16_ohm_m2": 21.2, "resistivity_times_mean_free_path_along_worst_axis_1e-16_ohm_m2": 324}, "structure": {"cell": {"a": 4.43, "b": 24.702, "c": 4.552}, "sites": [["La", "4c", 0, 0.0619, 0.25], ["La", "4c", 0, 0.3259, 0.25], ["Zn", "4c", 0, 0.4641, 0.25], ["Te", "4c", 0, 0.1935, 0.25]], "relaxed_in": "r²SCAN+rVV10", "starting_structure": "a calculated one from the Alexandria database"}, "ground_state": {"method": "r²SCAN+rVV10", "program": "dft", "energy_above_hull_meV_per_atom": 68, "magnetic_order": "antiferromagnetic"}, "notes_on_the_results": {"notes": ["The plasma frequency is 2.71 eV along c, 2.04 along a and 0.56 along b, with a root mean square of 1.98. On their own k-mesh, these sums have 0.61 states per eV and atom at the Fermi level.", "The resistivity times λ is 21.2 × 10⁻¹⁶ Ω m² along c, 34.9 along a and 324 along b, with a harmonic mean of 38.0."]}, "run_times": {"this_property": ["r²SCAN+rVV10 single point with band energies, 11 runs (16 atoms, 216 k-points, spin-polarised): from 60 s (bands at 45 k-points) to 4.2 min (bands at 320 k-points) on 16 vCPUs (AMD EPYC), summing to 31 min.", "BoltzTraP2, band interpolation and Boltzmann transport, 5 runs (16 atoms): from 4 s (26 bands, 45 irreducible k-points) to 17 s (28 bands, 1,395 irreducible k-points) on 4 vCPUs (Intel Xeon), summing to 36 s.", "Together these used 8.4 vCPU-hours."]}}